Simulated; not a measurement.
{"formula": "Ba3Ga2N4", "space_group": "C2/c", "property": "band gap", "method": {"name": "HSE06, without phonons or spin–orbit coupling, but for the values that name the coupling", "program": "dft", "known_error": "In our tests on 150 semiconductors to which it gave 1 to 4 eV, HSE06 missed the measured gap by 0.3 eV on average, and was up to about 1 eV too narrow in ionic ones."}, "notes": ["Coordinates of k are in the reciprocal axes of the conventional cell."], "caution": "The crystal's structure or ground state is in some doubt; see the notes after the results.", "values": {"band_gap_eV": 2.46, "gap_type": "direct", "valence_top_at": "Γ", "conduction_bottom_at": "Γ", "least_direct_gap_eV": 2.46, "band_gap_with_spin_orbit_eV": 2.46}, "structure": {"cell": {"a": 12.019, "b": 9.069, "c": 5.94, "beta": 92.98}, "sites": [["Ba", "4e", 0, 0.1056, 0.25], ["Ba", "8f", 0.1267, 0.3654, 0.5727], ["Ga", "8f", 0.2081, 0.1181, 0.9289], ["N", "8f", 0.134, 0.3064, 0.0257], ["N", "8f", 0.1751, 0.0653, 0.6054]], "relaxed_in": "r²SCAN", "starting_structure": "a calculated one from the Alexandria database"}, "ground_state": {"method": "r²SCAN", "program": "dft", "energy_above_hull_meV_per_atom": 65, "band_gap_eV": 1.83, "magnetic_order": "none"}, "notes_on_the_results": {"notes": ["The valence bands are as high at a point near k = (0.33, 0, −0.5), to within 0.01 eV.", "Spin–orbit coupling doesn't change the gap in r²SCAN on this structure, and so is taken not to change HSE06's.", "The remaining notes are on the crystal's structure and ground state.", "The crystal lies 65 meV per atom above another structure of this formula, a measured one (COD 1005032) in space group Pnna."]}, "run_times": {"this_property": ["HSE06 single point with band energies (18 atoms, 36 k-points, bands at 6 k-points): 28 s on 16 vCPUs (AMD EPYC).", "r²SCAN+SOC single point with band energies (18 atoms, 30 k-points, with a search for the band edges over many further k-points): 23 s on 16 vCPUs (AMD EPYC).", "Together these used 14 vCPU-minutes.", "Of these, the runs added for a study of the band edges with spin–orbit coupling (methods run: r²SCAN+SOC) used 6.1 vCPU-minutes.", "A calculation may also rest on runs that weren't added for it."]}}